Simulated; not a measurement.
{"formula": "Rh3GeB", "space_group": "P4/mbm", "property": "Bader charges", "method": {"name": "r²SCAN, with Bader's analysis of the density", "program": "our DFT code", "known_error": "In our tests on over 100 crystals, our DFT code's and VASP's mean charges of an element differed by 0.01 e in the median, and by about 0.3 e at most, in perchlorates, where our DFT code's match a calculation with all the electrons."}, "notes": ["A Bader charge is not an oxidation state: in a salt it's usually smaller, and in an alloy it also counts how the atoms share the space.", "Our own script averages the atoms' charges, and gives any maximum of the density on a bond between two like atoms of a non-metal or metalloid to those atoms.", "Electrons between the atoms, as in an electride, count as an atom's unless the density has a maximum there."], "values": {"mean_charges_e": {"Rh": -0.21, "Ge": 0.52, "B": 0.1}, "mean_basin_volumes_Å3": {"Rh": 15.2, "Ge": 13.6, "B": 6.0}}, "structure": {"cell": {"a": 5.616, "c": 4.133}, "sites": [["Rh", "2a", 0, 0, 0], ["Rh", "4h", 0.174, 0.674, 0.5], ["Ge", "2d", 0, 0.5, 0], ["B", "2b", 0, 0, 0.5]], "relaxed_in": "r²SCAN", "starting_structure": "a calculated one from the Open Quantum Materials Database"}, "ground_state": {"method": "r²SCAN", "program": "our DFT code", "energy_above_hull_meV_per_atom": 55, "magnetic_order": "none"}, "run_times": {"this_property": ["Our DFT code, r²SCAN single point with Bader charges (10 atoms, 686 k-points): 43 s on 4 vCPUs (AMD EPYC)."]}}